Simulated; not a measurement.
{"formula": "Ca5SbP2", "space_group": "I4/mcm", "property": "refractive index and optical absorption", "method": {"name": "r²SCAN+rVV10 by independent particles, moved to HSE06's gap, without excitons, local fields, phonons or spin–orbit coupling", "program": "dft", "known_error": "We have no test on magnets, and in our tests on 54 other crystals with direct gaps over 1.2 eV, it missed the refractive index measured below the gap by 3% on average."}, "notes": ["In a magnet one shift for all transitions is crude, and those within an ion's own shell, which colour many such crystals, are missing. If p, d or f levels of Sb form a band edge, spin–orbit coupling mixes them, which can brighten a weak or forbidden transition, though not one that parity forbids, and can shrink the spread between polarisations.", "The onsets share the error of HSE06's gap. We have no test on such magnets, and in our tests on 44 magnetic insulators of 3d metals HSE06 missed the measured gap by 0.7 eV on average.", "The remaining notes are on the crystal's structure and ground state.", "r²SCAN+rVV10 can choose the wrong magnetic order, or give one to a crystal that really has none."], "caution": "Some of these results are doubtful; see the notes after them.", "values": {"refractive_index_at_long_wavelengths": 3.08, "electronic_permittivity": 9.52, "refractive_index_at_589_nm": 3.2, "refractive_index_at_589_nm_by_polarisation": {"across c": 3.25, "along c": 3.1}, "birefringence_at_long_wavelengths": 0.152, "birefringence_at_589_nm": 0.188, "abbe_number": null, "onset_of_direct_absorption_at_1_per_μm_eV": 1.19, "onset_above_band_gap_eV": 0.39, "onset_of_direct_absorption_at_10_per_μm_eV": 1.45, "direct_absorption_at_589_nm_per_μm": 17, "efficiency_of_an_ideal_solar_cell_0.5_μm_thick_by_direct_absorption_percent": 18.9}, "structure": {"cell": {"a": 7.919, "c": 13.588}, "sites": [["Ca", "4c", 0, 0, 0], ["Ca", "16l", 0.1508, 0.6508, 0.1322], ["Sb", "4a", 0, 0, 0.25], ["P", "8h", 0.3423, 0.8423, 0]], "relaxed_in": "r²SCAN+rVV10", "starting_structure": "a guess, made by putting other elements into another crystal's structure, and relaxing or resizing it with learned potentials"}, "ground_state": {"method": "r²SCAN+rVV10", "program": "dft", "energy_above_hull_meV_per_atom": 0, "magnetic_order": "antiferromagnetic"}, "notes_on_the_results": {"notes": ["Every transition is moved up by 0.21 eV, which makes the least direct gap 0.99 eV, as in HSE06. The band gap in HSE06 is 0.79 eV, and without phonons nothing is absorbed between the two.", "The figures along and across the crystal's axes are averaged over magnetic domains, but a difference between polarisations, such as a birefringence, is a single domain's, and may come mostly from its magnetic order.", "The transition across r²SCAN+rVV10's least direct gap is forbidden or nearly so: its Kane energy 2|p|²/m is under 0.01 eV. The first transition at that point whose mean Kane energy is 1 eV or more lies 1.46 eV higher.", "Some polarisation reaches 1 per μm at 1.16 eV, and at 1.42 eV all of them do, a spread of 0.26 eV. By axis, it is first reached at 1.17 eV across c and 1.42 eV along c.", "Up to 8 eV, the mean ε₂, smoothed by 0.1 eV, has peaks of 5.2 at 1.6 eV, 14 at 3.5 eV and 8.8 at 5.2 eV.", "Light of 589 nm lies above the direct gap, so the index there is the real part of a complex one, which we haven't tested and which can change fast with the wavelength. The mean index rises by 0.1758 from 656 to 486 nm, for an Abbe number of 12.5, which doesn't count, since the crystal absorbs at or near those wavelengths.", "The mean indices, the absorption, its onsets and the efficiency are from n and k averaged over the three principal polarisations, whose permittivities are the eigenvalues of the complex tensor. The electronic permittivity is the mean of those eigenvalues in the static limit, and so needn't be the mean index squared. At 589 nm the three polarisations have indices of 3.10, 3.23 and 3.29, and coefficients 4πk/λ of 14, 22 and 13 per μm. The calculated state has less symmetry than the space group, so the principal polarisations aren't those that the space group singles out, and this spectrum is that of one domain. A figure across c is from ε averaged over that plane. The onsets that are given for single polarisations are for linear ones, which needn't be these. Where the polarisations differ much, a real film or powder can be far from their mean, depending on its grains' size and orientation.", "Sunlight (AM1.5G) offers 54.9 mA/cm² above the band gap of 0.79 eV, of which a film 500 nm thick on a mirror, with no reflection at its front, absorbs 40.8 by direct transitions. With only the radiative loss of a perfect absorber with that gap, a film's efficiency would be 18.9%.", "The order of its spins splits polarisations that the given structure makes alike, so the spread of the onsets is unsure, and the birefringence may owe something to that order.", "The remaining notes are on the crystal's structure and ground state.", "Each spin is spread over several atoms or lies between them. The spin density's absolute value adds up to 0.90 μB per formula unit, and the moments within atomic spheres, without their signs, to 0.17. The state that counts as parallel spins has a net moment of 1.00 μB per formula unit."]}, "run_times": {"this_property": ["HSE06 single point with band energies (32 atoms, 8 k-points, bands at 5 k-points, spin-polarised): 9.0 min on 32 vCPUs (Intel Xeon).", "r²SCAN+rVV10 single point with independent-particle optics, 2 runs (32 atoms, 64 k-points, spin-polarised): 12 min (1 k-point for the optics, 149 empty bands) and 93 min (252 empty bands, k·p interpolation between the k-points) on 16 vCPUs (Intel Xeon).", "Together these used 33 vCPU-hours."]}}